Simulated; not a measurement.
{"formula": "Pb6Se5S", "space_group": "C2/m", "property": "effective masses", "method": {"name": "r²SCAN+rVV10 without spin–orbit coupling or phonons, as the bare bands' conductivity masses, averaged over each edge's carriers at 300 K", "program": "The DFT code and BoltzTraP2 26.3.1", "known_error": "In our tests on two lead chalcogenides, of whose gaps spin–orbit coupling takes much, masses without it were about four times the measured ones or more."}, "notes": ["The distance to the next band is the least at one k-point, among the states within 0.1 eV of the edge.", "Coordinates of k are in the reciprocal axes of the conventional cell.", "The remaining notes are on the crystal's structure and ground state.", "Without spin–orbit coupling, the gap in r²SCAN+rVV10 of a compound of Pb, Bi or Po can be far wider than the real one, as it is in PbTe and Bi₂Te₃.", "With spin–orbit coupling a gap in r²SCAN+rVV10 is usually too narrow, so it needn't be nearer the real one than the gap without."], "caution": "Some of these results are doubtful; see the notes after them.", "structure": {"cell": {"a": 7.481, "b": 12.962, "c": 7.48, "beta": 109.49}, "sites": [["Pb", "4i", 0.2554, 0, 0.7465], ["Pb", "8j", 0.2458, 0.3364, 0.7469], ["Se", "2a", 0, 0, 0], ["Se", "4g", 0, 0.3307, 0], ["Se", "4h", 0, 0.1659, 0.5], ["S", "2d", 0, 0.5, 0.5]], "relaxed_in": "r²SCAN+rVV10", "starting_structure": "a calculated one from the Alexandria database"}, "values": {"electron_mass_mₑ": 0.17, "electron_density_of_states_mass_mₑ": 0.38, "effective_density_of_conduction_states_at_300_K_per_cm3": 5.9e+18, "conduction_bottom_at": "Γ", "distance_to_the_next_conduction_band_eV": 0.9, "hole_mass_mₑ": 0.15, "hole_density_of_states_mass_mₑ": 0.35, "effective_density_of_valence_states_at_300_K_per_cm3": 5.2e+18, "valence_top_at": "zone-boundary point k = (0, 1, 0)", "distance_to_the_next_valence_band_eV": 0.4}, "ground_state": {"method": "r²SCAN+rVV10", "program": "dft", "energy_above_hull_meV_per_atom": 3, "magnetic_order": "none"}, "notes_on_the_results": {"notes": ["Spin–orbit coupling, which is left out, takes much of HSE06's gap, so the real masses may be far from these, and even several times lighter.", "The valence band comes within 0.02 eV of its top at Γ too.", "Spin–orbit coupling may invert these bands, which would make these masses false."]}, "run_times": {"this_property": ["r²SCAN+rVV10 single point with band energies, 6 runs (12 atoms, 80 k-points): from 14 s (bands at 55 k-points) to 53 s (bands at 261 k-points) on 16 vCPUs (Intel Xeon), summing to 2.7 min.", "BoltzTraP2, band interpolation and Boltzmann transport (12 atoms, 3 bands, 669 irreducible k-points): 30 s on 4 vCPUs (Intel Xeon).", "Together these used 45 vCPU-minutes."]}}